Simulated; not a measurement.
{"material": "amorphous SiO₂/largely crystalline HfO₂ with an oxide layer of 50% Na and 50% Nb", "family": "dipole layers between amorphous silica and largely crystalline hafnia", "design": {"dopant": "Na", "codopant": "Nb", "share": 50}, "added_cations_1e14_per_cm2": {"Na": 3.63, "Nb": 3.63}, "method": "Learned potentials made this structure. NEP89 quenched the two films, and PET-MAD relaxed them, and then, with every mass set to 25 u, melted the middle of the stack at 5000 K, held it at 3200 K for 4.5 ps, cooled it to 1400 K in 9 ps and then to 100 K, and relaxed it. r²SCAN at 500 eV (PAW, Γ point, dipole correction) then relaxed it for up to 12 steps, towards 0.12 eV/Å. Atoms tagged 0 stayed where the potentials put them, and those tagged 2 moved as one body. The undoped stacks' and crystalline oxides' values were calculated beforehand in the DFT code, with the same PAW files. A threshold shift is the vacuum step of a blank, which is the same stack with a layer of HfO₂, less this stack's.", "check_against_measurements": "This method missed its check: for six elements, differences between mean shifts were 0.32 V off, where 0.25 was allowed and predicting no change gives 0.44. That supports a large change's direction, and not its size. The other quantities are unchecked. No measured shift was compared for Na. No measured shift was compared for Nb.", "limits": "There is no silicon channel, gate metal or fixed charge, and the layer was put at the interface by hand. The potentials have no explicit long-range electrostatics. PET-MAD's energies favour large dipoles more than r²SCAN's do, so it probably exaggerates differences between layers. The slab's free faces can set its gap. The melt's height is fixed by an assumed volume for each oxide, which the added thickness mostly repeats.", "note": "This is one small glass. Its step scatters from glass to glass by 0.6 to 1.2 V, depending on the layer, so only the mean of many is a prediction. A state's shares are as the DFT code divides it among the atoms, and another division would give other shares.", "zero_of_the_shifts": "The blank only adds HfO₂ to HfO₂, which should shift nothing, yet its vacuum step lies 0.26 ± 0.05 V from that of the stack with no layer, for an unknown cause. So the zero of these shifts is unsure by about that much, and those from the blank were mostly more negative than the measured ones.", "threshold_shift_of_all_cells_V": {"mean": -1.181, "standard_error": 0.086, "cells": 126, "mean_from_the_stack_with_no_layer": -0.92}, "r2SCAN": {"vacuum_step_hafnia_less_silica_eV": 0.451, "slab_gap_eV": 3.752, "highest_filled_state_shares": {"Si": 0.0, "O": 0.96, "Hf": 0.02, "Nb": 0.01, "Na": 0.01}, "lowest_empty_state_shares": {"Si": 0.25, "O": 0.73, "Hf": 0.0, "Nb": 0.0, "Na": 0.02}, "threshold_shift_V": -1.995, "largest_force_left_eV_per_angstrom": 0.11, "dopants": {"Na": {"effective_coordination_number": 4.19, "oxygen_bond_angstrom": 2.42, "share_of_its_oxygens_on_Si": 0.12, "share_of_its_oxygens_on_Hf": 0.5}, "Nb": {"effective_coordination_number": 4.02, "oxygen_bond_angstrom": 1.888, "share_of_its_oxygens_on_Si": 0.0, "share_of_its_oxygens_on_Hf": 0.65}}, "Si_O_Si_bridges": 48, "oxygens_on_one_Si": 0, "O_O_bonds": 0}, "structure_from_the_learned_potentials": {"cell_angstrom": [10.5, 10.5, 29.0], "elements": "Si O Si Si Si O O O O Si O O Si O O O O O Si O O Si O O Si Si O Si O Si O O O O Si O O Si O Si O O O Si Si O Si Si Si O Si O O O Si O O O O O O O O Si O O O O O Si O O Hf O Hf O O O O O O Hf O O O Hf Hf O Hf O O Hf Hf Hf O O Hf O Hf O O Hf Hf Hf O Hf O O O Hf O O Hf Hf Hf O O O O O O Hf O O Hf O O O O O O O O O O Hf O O Hf Hf O O O O Nb Na O Nb Nb O Na O O Nb O O O O Na Na O O O O", "tags": "00001001110001000001110011011001110110111000011011000011100110111100100022121212221221212222211121112112212222112212212112211122222111111211111111111111111111111111", "positions_angstrom": [[8.664, 9.329, 6.236], [10.185, 8.838, 6.175], [7.684, 6.596, 6.089], [7.259, 2.282, 8.515], [7.863, 8.837, 11.623], [2.057, 10.131, 6.157], [5.978, 1.662, 7.721], [2.69, 5.493, 11.241], [4.473, 7.342, 11.877], [2.811, 2.388, 9.052], [9.453, 3.037, 5.242], [3.985, 9.291, 7.632], [4.941, 5.082, 6.262], [10.149, 10.407, 9.45], [10.035, 4.465, 7.491], [1.264, 8.725, 8.221], [8.048, 9.364, 7.756], [1.68, 3.224, 8.288], [7.469, 8.053, 8.556], [3.653, 9.708, 12.605], [3.572, 7.289, 9.449], [2.073, 9.869, 12.212], [6.226, 5.941, 5.746], [8.746, 0.332, 5.626], [5.281, 4.347, 9.158], [3.949, 6.352, 10.732], [8.416, 2.32, 7.4], [9.165, 0.746, 10.423], [4.186, 3.174, 9.297], [5.539, 1.998, 6.175], [4.389, 0.881, 5.905], [1.057, 8.72, 12.789], [0.091, 7.982, 10.479], [7.882, 1.435, 9.741], [3.386, 0.126, 6.946], [2.247, 2.038, 10.512], [0.496, 4.893, 9.958], [2.026, 5.938, 6.11], [8.568, 10.294, 11.577], [4.842, 8.911, 11.807], [6.772, 3.709, 9.111], [6.88, 1.986, 5.253], [7.811, 8.13, 5.488], [4.512, 8.522, 8.933], [0.859, 4.606, 8.405], [10.089, 1.874, 11.162], [1.144, 2.074, 11.658], [1.22, 8.806, 6.599], [1.164, 5.05, 11.434], [5.164, 5.331, 10.426], [9.922, 4.499, 5.862], [8.8, 5.603, 5.467], [1.813, 5.718, 7.71], [5.887, 7.891, 8.415], [10.476, 7.701, 12.093], [1.062, 3.61, 12.228], [6.396, 9.02, 12.31], [4.932, 5.23, 7.866], [3.539, 5.602, 5.644], [1.956, 9.76, 10.581], [1.525, 0.852, 12.66], [0.9, 5.006, 5.346], [4.82, 9.434, 10.254], [0.745, 9.21, 9.646], [7.778, 8.189, 10.133], [5.449, 6.846, 18.11], [4.967, 3.49, 5.951], [1.839, 7.519, 5.856], [8.895, 7.904, 12.475], [8.409, 1.913, 5.828], [7.998, 6.759, 7.704], [3.024, 1.074, 8.19], [6.156, 5.324, 22.232], [7.268, 3.574, 21.941], [4.428, 0.095, 19.656], [9.989, 0.072, 21.744], [6.865, 2.07, 16.328], [7.598, 1.825, 23.755], [0.594, 5.402, 19.846], [4.789, 1.822, 23.708], [9.988, 3.567, 21.74], [3.492, 0.072, 23.331], [8.25, 10.483, 17.955], [2.019, 0.071, 21.939], [7.269, 0.077, 21.942], [1.905, 8.932, 18.231], [0.904, 1.822, 22.221], [5.874, 5.286, 20.097], [0.906, 8.822, 22.223], [2.347, 8.823, 23.753], [2.347, 1.824, 23.747], [8.744, 3.572, 23.329], [0.906, 5.32, 22.222], [9.686, 3.65, 19.547], [8.239, 3.651, 17.969], [8.506, 8.804, 19.818], [6.157, 8.826, 22.23], [3.56, 5.474, 16.543], [9.682, 7.183, 19.629], [8.562, 5.407, 19.735], [4.74, 0.075, 21.748], [4.239, 6.998, 19.716], [1.919, 5.131, 18.077], [8.743, 0.074, 23.33], [7.6, 5.323, 23.758], [1.805, 1.766, 18.536], [10.041, 1.823, 23.7], [4.79, 5.323, 23.706], [2.018, 7.072, 21.94], [6.153, 1.825, 22.231], [5.76, 0.189, 18.179], [0.6, 3.42, 18.126], [3.492, 7.071, 23.332], [3.49, 3.572, 23.331], [9.678, 0.011, 19.58], [9.986, 7.071, 21.74], [4.79, 8.822, 23.703], [3.06, 0.222, 18.047], [2.347, 5.322, 23.752], [3.138, 3.339, 17.907], [8.647, 1.824, 19.717], [8.746, 7.072, 23.331], [7.6, 8.828, 23.757], [0.607, 1.762, 20.134], [4.403, 3.49, 19.759], [3.306, 5.155, 19.804], [4.739, 7.072, 21.747], [10.042, 5.32, 23.697], [4.739, 3.572, 21.748], [2.019, 3.574, 21.935], [10.042, 8.817, 23.699], [5.877, 8.706, 16.512], [0.621, 8.878, 20.1], [5.828, 8.796, 20.001], [2.628, 7.026, 18.414], [6.928, 8.896, 18.256], [0.811, 5.756, 16.535], [7.268, 7.076, 21.947], [7.116, 1.772, 18.327], [7.0, 5.324, 18.348], [3.265, 1.82, 20.005], [8.726, 5.368, 15.619], [5.881, 1.834, 20.119], [0.526, 0.166, 18.025], [8.021, 3.432, 15.521], [6.715, 5.944, 14.163], [4.793, 7.087, 14.603], [9.737, 6.783, 16.359], [4.646, 3.898, 16.481], [3.315, 8.887, 19.785], [9.629, 0.146, 15.964], [5.666, 3.486, 18.207], [7.368, 3.734, 13.87], [4.412, 7.448, 16.27], [2.946, 8.611, 16.393], [9.456, 2.41, 15.141], [9.786, 8.138, 15.232], [0.097, 7.801, 17.935], [4.845, 0.394, 16.051], [9.246, 3.243, 12.899], [6.278, 4.896, 16.281], [8.146, 7.07, 17.813], [0.345, 6.132, 12.317], [4.23, 2.689, 15.286]]}, "structure_after_r2SCAN": {"cell_angstrom": [10.5, 10.5, 29.0], "elements": "Si O Si Si Si O O O O Si O O Si O O O O O Si O O Si O O Si Si O Si O Si O O O O Si O O Si O Si O O O Si Si O Si Si Si O Si O O O Si O O O O O O O O Si O O O O O Si O O Hf O Hf O O O O O O Hf O O O Hf Hf O Hf O O Hf Hf Hf O O Hf O Hf O O Hf Hf Hf O Hf O O O Hf O O Hf Hf Hf O O O O O O Hf O O Hf O O O O O O O O O O Hf O O Hf Hf O O O O Nb Na O Nb Nb O Na O O Nb O O O O Na Na O O O O", "tags": "00001001110001000001110011011001110110111000011011000011100110111100100022121212221221212222211121112112212222112212212112211122222111111211111111111111111111111111", "positions_angstrom": [[8.664, 9.329, 6.236], [10.185, 8.838, 6.175], [7.684, 6.596, 6.089], [7.259, 2.282, 8.515], [7.869, 8.833, 11.614], [2.057, 10.131, 6.157], [5.978, 1.662, 7.721], [2.683, 5.48, 11.212], [4.41, 7.347, 11.918], [2.802, 2.385, 9.068], [9.453, 3.037, 5.242], [3.985, 9.291, 7.632], [4.941, 5.082, 6.262], [10.126, 10.42, 9.429], [10.035, 4.465, 7.491], [1.264, 8.725, 8.221], [8.048, 9.364, 7.756], [1.68, 3.224, 8.288], [7.469, 8.053, 8.556], [3.632, 9.8, 12.541], [3.571, 7.29, 9.45], [2.049, 9.904, 12.2], [6.226, 5.941, 5.746], [8.746, 0.332, 5.626], [5.273, 4.35, 9.168], [3.94, 6.363, 10.745], [8.416, 2.32, 7.4], [9.15, 0.759, 10.422], [4.179, 3.173, 9.299], [5.539, 1.998, 6.175], [4.389, 0.881, 5.905], [1.071, 8.712, 12.759], [0.082, 7.987, 10.456], [7.858, 1.416, 9.724], [3.386, 0.126, 6.946], [2.209, 2.057, 10.518], [0.485, 4.897, 9.95], [2.026, 5.938, 6.11], [8.559, 10.291, 11.559], [4.818, 8.914, 11.854], [6.767, 3.715, 9.09], [6.88, 1.986, 5.253], [7.811, 8.13, 5.488], [4.512, 8.522, 8.933], [0.859, 4.606, 8.405], [10.049, 1.91, 11.137], [1.091, 2.098, 11.66], [1.22, 8.806, 6.599], [1.159, 5.053, 11.428], [5.161, 5.348, 10.423], [9.922, 4.499, 5.862], [8.8, 5.603, 5.467], [1.813, 5.718, 7.71], [5.887, 7.891, 8.415], [10.478, 7.712, 12.069], [1.032, 3.631, 12.235], [6.402, 8.972, 12.306], [4.932, 5.23, 7.866], [3.539, 5.602, 5.644], [1.924, 9.796, 10.566], [1.47, 0.874, 12.656], [0.9, 5.006, 5.346], [4.832, 9.402, 10.271], [0.726, 9.229, 9.639], [7.791, 8.178, 10.125], [5.276, 8.077, 18.139], [4.967, 3.49, 5.951], [1.839, 7.519, 5.856], [8.905, 7.91, 12.473], [8.409, 1.913, 5.828], [7.998, 6.759, 7.704], [3.024, 1.074, 8.19], [5.953, 6.546, 22.26], [7.065, 4.796, 21.97], [4.248, 1.314, 19.682], [9.786, 1.294, 21.772], [6.692, 3.29, 16.368], [7.396, 3.047, 23.784], [0.399, 6.634, 19.862], [4.587, 3.043, 23.736], [9.785, 4.789, 21.768], [3.289, 1.293, 23.359], [8.08, 11.701, 18.002], [1.817, 1.292, 21.967], [7.066, 1.298, 21.97], [1.75, 10.147, 18.259], [0.701, 3.043, 22.249], [5.677, 6.509, 20.122], [0.703, 10.043, 22.252], [2.145, 10.044, 23.782], [2.144, 3.046, 23.775], [8.541, 4.793, 23.357], [0.703, 6.542, 22.25], [9.513, 4.873, 19.584], [8.073, 4.865, 17.998], [8.324, 10.006, 19.84], [5.954, 10.047, 22.258], [3.421, 6.717, 16.577], [9.522, 8.393, 19.654], [8.367, 6.624, 19.776], [4.537, 1.296, 21.776], [4.044, 8.214, 19.747], [1.756, 6.346, 18.08], [8.54, 1.296, 23.359], [7.398, 6.544, 23.786], [1.628, 2.986, 18.561], [9.839, 3.044, 23.728], [4.587, 6.545, 23.735], [1.815, 8.293, 21.968], [5.951, 3.046, 22.259], [5.591, 1.386, 18.203], [0.437, 4.651, 18.168], [3.29, 8.292, 23.36], [3.287, 4.793, 23.359], [9.505, 1.226, 19.617], [9.784, 8.292, 21.768], [4.587, 10.043, 23.732], [2.895, 1.444, 18.057], [2.144, 6.543, 23.781], [2.981, 4.54, 17.89], [8.465, 3.046, 19.75], [8.543, 8.294, 23.36], [7.397, 10.05, 23.786], [0.42, 2.979, 20.153], [4.224, 4.704, 19.783], [3.119, 6.355, 19.808], [4.536, 8.294, 21.775], [9.839, 6.541, 23.725], [4.536, 4.794, 21.777], [1.816, 4.795, 21.964], [9.839, 10.039, 23.728], [5.792, 9.89, 16.504], [0.436, 10.092, 20.119], [5.637, 10.011, 20.032], [2.404, 8.241, 18.487], [6.765, 10.109, 18.312], [0.653, 7.015, 16.556], [7.065, 8.297, 21.976], [6.94, 2.982, 18.377], [6.822, 6.538, 18.394], [3.075, 3.039, 20.024], [8.608, 6.531, 15.683], [5.691, 3.049, 20.136], [0.356, 1.378, 18.06], [7.93, 4.595, 15.608], [6.688, 7.09, 14.251], [4.7, 8.28, 14.568], [9.554, 8.015, 16.392], [4.485, 5.118, 16.498], [3.133, 10.114, 19.811], [9.442, 1.221, 16.079], [5.505, 4.713, 18.236], [7.374, 4.841, 13.912], [4.337, 8.646, 16.257], [2.87, 9.791, 16.432], [9.327, 3.482, 15.304], [9.527, 9.338, 15.223], [-0.096, 9.061, 17.934], [4.667, 1.61, 16.093], [9.166, 3.824, 13.054], [6.12, 6.114, 16.299], [7.979, 8.264, 17.832], [0.331, 6.138, 12.296], [4.083, 3.943, 15.264]]}, "run_times": ["melt and quench of 2 cells with the learned potential PET-MAD, 64 runs (164 atoms): 2,143 to 8,063 s each on 4 vCPUs (AMD EPYC, Intel Xeon).", "r²SCAN relaxation, 127 runs (164 atoms): 98 to 1,112 s each on 16 vCPUs (AMD EPYC, Intel Xeon).", "HSE06 single point, 3 runs (164 atoms): 463 to 929 s each on 16 vCPUs (AMD EPYC, Intel Xeon)."]}